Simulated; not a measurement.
{"formula": "KGa3Br8", "space_group": "C2/m", "property": "spin–orbit splittings at the band edges", "method": {"name": "r²SCAN with spin–orbit coupling", "program": "dft", "known_error": "In our tests on 11 semiconductors with no atom heavier than tellurium, r²SCAN's split-off energies were typically 5% under the measured ones (in Carrier and Wei, arXiv:cond-mat/0403409), while its gaps are usually too narrow, and its spin splittings have had only one test against measurement (Sakano et al., arXiv:1205.3005)."}, "notes": ["The bands, and so the gap, were made self-consistent with spin–orbit coupling, with no atom moved.", "The crystal has an inversion, which with time reversal keeps every level twofold, so no band's spins are split.", "Coordinates of k are in the reciprocal axes of the conventional cell.", "The remaining notes are on the crystal's structure and ground state.", "The gap of a halide in r²SCAN+rVV10 is typically 25 to 35% too narrow, by our tests."], "caution": "The crystal's structure or ground state is in some doubt; see the notes after the results.", "structure": {"cell": {"a": 10.529, "b": 7.582, "c": 10.308, "beta": 92.72}, "sites": [["K", "2a", 0, 0, 0], ["Ga", "2c", 0, 0, 0.5], ["Ga", "4i", 0.4188, 0, 0.7421], ["Br", "4i", 0.2974, 0, 0.5476], ["Br", "4i", 0.3151, 0, 0.937], ["Br", "8j", 0.0503, 0.2493, 0.743]], "relaxed_in": "r²SCAN+rVV10", "starting_structure": "a calculated one from the Alexandria database"}, "values": {"r²SCAN_gap_without_the_coupling_eV": 3.45, "r²SCAN_gap_with_the_coupling_eV": 3.43, "valence_top_at": "near k = (0.1, 0.23, 0.4)", "conduction_bottom_at": "near k = (0.29, 0, 0.02)", "valence_spin_splitting_meV": 0, "valence_spin_splitting_coefficient_α_eV_Å": 0, "conduction_spin_splitting_meV": 0, "conduction_spin_splitting_coefficient_α_eV_Å": 0}, "ground_state": {"method": "r²SCAN+rVV10", "program": "dft", "energy_above_hull_meV_per_atom": 48, "magnetic_order": "none"}, "notes_on_the_results": {"notes": ["Without the coupling, neither edge is a threefold level that lies clear of the other bands, so no split-off energy is given.", "The remaining notes are on the crystal's structure and ground state.", "The crystal's relaxation moved far from the starting structure."]}, "run_times": {"this_property": ["r²SCAN single point, 2 runs (12 atoms): 12 s (30 k-points) and 21 s (96 k-points) on 4 vCPUs (Intel Xeon).", "r²SCAN single point with band energies (12 atoms, 30 k-points, bands at 44 k-points): 10 s on 16 vCPUs (Intel Xeon).", "r²SCAN single point with band energies, 2 runs (12 atoms, 30 k-points): 17 s (bands at 20 k-points) and 19 s (bands at 10 k-points) on 4 vCPUs (Intel Xeon).", "r²SCAN+SOC single point with band energies (12 atoms, 30 k-points, with a search for the band edges over many further k-points): 12 s on 16 vCPUs (Intel Xeon).", "Together these used 10 vCPU-minutes."]}}